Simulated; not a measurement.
{"formula": "SrAu2S2", "space_group": "I4_1/amd", "property": "band gap under pressure", "method": {"name": "r²SCAN+rVV10, from cells of slightly less and more volume with the shape and atoms relaxed, at 0 K", "program": "dft", "known_error": "In our tests of r²SCAN on nine mostly stiff crystals without moments, the gap's dE/d ln V was on average 1.0 eV from the measured one and its dE/dP 7 meV per GPa, though a soft crystal's error per GPa can be many times that."}, "notes": ["The slopes leave out spin–orbit coupling, which can change them.", "The remaining notes are on the crystal's structure and ground state.", "The gap in r²SCAN+rVV10 is typically 20 to 30% too narrow, by our tests.", "With spin–orbit coupling a gap in r²SCAN+rVV10 is usually too narrow, so it needn't be nearer the real one than the gap without."], "structure": {"origin_choice": 2, "cell": {"a": 6.139, "c": 12.59}, "sites": [["Sr", "4a", 0, 0.75, 0.125], ["Au", "8d", 0, 0, 0.5], ["S", "8e", 0, 0.25, 0.1123]], "relaxed_in": "r²SCAN+rVV10", "starting_structure": "a calculated one, made by putting other elements into a structure from the Materials Project or the Crystallography Open Database and relaxing it with the learned potential PET-OMat"}, "values": {"gap_slope_with_pressure_meV_per_GPa": -90.4, "gap_slope_with_log_volume_eV": 3.93, "least_direct_gap_slope_with_log_volume_eV": 4.71, "hydrostatic_bulk_modulus_GPa": 43.4}, "ground_state": {"method": "r²SCAN+rVV10", "program": "dft", "energy_above_hull_meV_per_atom": 6, "band_gap_eV": 1.8, "band_gap_with_spin_orbit_eV": 1.61, "magnetic_order": "none"}, "notes_on_the_results": {"notes": ["With 2% less and more volume (steps of 0.02 in ln V), and the shape and atoms relaxed, the pressure changes by +0.91 and −0.83 GPa, which is a bulk modulus of 43.4 GPa. Each 1% of volume changes a by 0.46% and c by 0.08%.", "The r²SCAN+rVV10 gap changes by −77 meV when squeezed and by +80 meV when stretched, so dE/d ln V is 3.93 eV and dE/dP is −90.4 meV per GPa.", "The least direct gap changes by −95 meV when squeezed and by +93 meV when stretched, so its dE/d ln V is 4.71 eV and its dE/dP is −108.5 meV per GPa."]}, "run_times": {"this_property": ["r²SCAN+rVV10 relaxation in a fixed cell, 5 runs (10 atoms, 144 k-points): from 7 s (1 step) to 12 s (2 steps) on 16 vCPUs (AMD EPYC), summing to 43 s.", "r²SCAN+rVV10 single point with band energies, 3 runs (10 atoms, 36 k-points, bands at 31 k-points): 12 to 15 s each on 4 vCPUs (AMD EPYC), summing to 41 s.", "Together these used 14 vCPU-minutes."]}}